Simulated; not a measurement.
{"formula": "FePd2Au", "space_group": "P4/mmm", "property": "Mössbauer parameters", "of": {"nucleus": "197Au"}, "method": {"name": "r²SCAN", "program": "dft", "known_error": "Those of linear gold(I) were 11 to 38% too small, and those of square-planar gold(III) up to 1.9 mm/s off, most of all where the measured one is near zero. These runs use the DFT code's usual PAW data, as the ground state did."}, "notes": ["The hyperfine field rests on the calculated magnetic order, leaves out its orbital and dipolar parts, which can be as large, and isn't given as a value. It has hardly been tested at this nucleus, and may be several times off.", "Spin–orbit coupling is left out, which can move the gradients at and beside Au. In our tests it moved some heavy elements' by next to nothing, and Bi's in Bi₂Se₃ by over half.", "The gradients are those of the magnetic state, whose order, uneven filling of the orbitals or slight distortion can give a site a gradient or an asymmetry that the structure's symmetry forbids.", "The remaining notes are on the crystal's structure and ground state.", "r²SCAN puts the magnetic metals Cr, Fe and Co too low in energy beside many of their compounds, so one that has been made can seem unstable, most of all where that element is among its competing phases.", "r²SCAN can give a metal moments that are too large, or that the real one lacks, and can choose the wrong order."], "values": {"sites": {"Au": {"isomer_shift_mm_per_s": null, "quadrupole_splitting_mm_per_s": -1.0, "Vzz_1e21_V_per_m2": -9.35, "asymmetry": 0.17, "Vzz_axis": "along c", "contact_hyperfine_field_T": null}}}, "structure": {"cell": {"a": 3.984, "c": 3.791}, "sites": [["Fe", "1a", 0, 0, 0], ["Pd", "2e", 0, 0.5, 0.5], ["Au", "1c", 0.5, 0.5, 0]], "relaxed_in": "r²SCAN", "starting_structure": "a calculated one from the Alexandria database"}, "ground_state": {"method": "r²SCAN", "program": "dft", "energy_above_hull_meV_per_atom": 23, "magnetic_order": "antiferromagnetic"}, "notes_on_the_results": {"notes": ["The parameters are for atoms at rest. Velocities are for the γ ray of 77.3 keV. The splitting has the sign of eQVzz, for the ground level's tabulated quadrupole moment Q of +547 mb (Stone, IAEA, INDC(NDS)-0833, 2021).", "At Au the isomer shift comes out as +2.15 mm/s.", "At Au the calculation gives a contact hyperfine field of zero.", "By Löwdin's projections in the DFT code, Au's d orbitals hold 9.69 electrons, and dxy + dx²−y² − (dxz + dyz)/2 − dz² is −0.02, with z along the axis of Vzz. These counts move charge from anions to cations, so they compare only between sites with like neighbours, and to about 0.03 electron. A positive imbalance makes Vzz more positive, but uneven p orbitals, which aren't counted, often outweigh it.", "The isomer shift is against a source in Pt, from the density at the nucleus by a straight line that is fitted to the measured shifts of 12 sites. It misses those by nearly a fifth of their range, so the shift isn't given as a value.", "The remaining notes are on the crystal's structure and ground state.", "The crystal lies 23 meV per atom above another structure of this formula, one from OQMD in space group P4/mmm too but with its atoms arranged differently."]}, "run_times": {"this_property": ["r²SCAN single point with electric field gradients (8 atoms, 3,328 k-points, spin-polarised): 2.4 min on 16 vCPUs (Intel Xeon).", "r²SCAN single point with electric field gradients on a coarser k-mesh as a check (8 atoms, 1,560 k-points, spin-polarised): 29 s on 16 vCPUs (Intel Xeon).", "r²SCAN single point (8 atoms, 1,728 k-points, spin-polarised): 50 s on 16 vCPUs (AMD EPYC).", "Together these used 59 vCPU-minutes."]}}